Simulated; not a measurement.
{"material": "C2/m CuAl(001) on I4/mcm Mo₂B(001)", "family": "joints between two conductors", "design": {"substrate": "Mo2B", "film": "CuAl", "fit": 1}, "method": "One abrupt interface between two stoichiometric slabs in vacuum, at 0 K, with the film strained to the substrate. Indices are on the axes of each space group's standard setting. Each crystal was relaxed beforehand in r²SCAN+rVV10 in VASP. The learned potential PET-MAD ranked its faces and endings, and with D3 chose the arrangement, and but for magnetic metals and some other magnets set the film's thinning and inner displacements and each slab's far face, which DFT holds as they are. r²SCAN+rVV10 in our DFT code (PAW, 480 eV, dipole correction) relaxed up to 6 Å on each side of the interface, and the same atoms of each slab alone, for up to three pairs of endings. The values are those of the pair with the highest work of separation less the cost of its two cuts, which is the potential's less what the bare slabs gain in DFT.", "check_against_measurements": {"summary": "The works were compared with published values for 30 pairs. The 6 pairs of solid elements, whose values rest on estimated surface energies, were 0.27 J/m² off (root mean square), but the 24 of a metal on a carbide, nitride or boride, mostly measured as liquid drops and then raised by 28% (the median by which the solid metals' calculated surface energies exceed their liquids' measured surface tensions), were 1.3 J/m² too high on average, and their differences hardly beat predicting none (1.15 against 1.26 J/m²). The work functions of 41 faces, nearly all of elements, were 0.31 eV off, and 0.11 eV too low on average. Works between other compounds, and the distance, are unchecked. About a fifth of the library was added after this comparison: most of its magnets, ordered alloys and semimetals, every crystal of over 24 atoms, and those with Pr, Nd or a noble gas.", "properties": {"work of separation": {"bar": "missed, with an error in a change of 1.18 J/m², against a bar of 0.45 and 1.44 for predicting no change", "least_change_taken_as_resolved": "1.45 J/m²"}, "contact potential": {"bar": "missed, with an error in a change of 0.41 eV, against a bar of 0.30 and 0.82 for predicting no change", "least_change_taken_as_resolved": "0.45 eV"}}}, "warnings": ["Nothing tests how far the two crystals would react in time, or whether this interface could be grown. Other faces, endings or oxygen contents can give very different values."], "substrate": {"formula": "Mo2B", "space_group": "I4/mcm", "lattice_lengths_A": [5.533, 5.533, 4.753], "face": "(001)", "cells_in_the_ending": 1, "outer_planes_before_relaxing": "Mo₄, B₂ at 1.2 Å, Mo₄ at 2.4 Å", "on_the_relaxed_bare_face": "each element's outermost atom lies at a depth of 0.0 Å for Mo and 0.8 Å for B", "bare_work_function_eV": 4.95}, "film": {"formula": "CuAl", "space_group": "C2/m", "lattice_lengths_A": [11.932, 4.062, 6.834], "face": "(001)", "cells_in_the_ending": 1, "outer_planes_before_relaxing": "CuAl₂, Cu₂ at 1.3 Å, Al₂ at 2.7 Å", "on_the_relaxed_bare_face": "each element's outermost atom lies at a depth of 0.0 Å for Al and 0.0 Å for Cu", "note": "The lattice lengths are the unstrained crystal's, and the bare levels the strained film's.", "bare_work_function_eV": 3.89}, "fit": "4 cells of CuAl(001) on 3 of Mo₂B(001), with [010] along [1-10], in 91.9 Å² and 210 atoms; the film is strained by −1.6% and −3.7% in the plane and +2.3% along its normal", "values": {"work_of_separation_J_per_m2": 4.27, "shortest_distance_across_A": 2.5, "contact_potential_eV": -1.06}, "standard_errors": {}, "definitions": {"work_of_separation_J_per_m2": "The energy to part the interface into two relaxed slabs, with the film still strained.", "shortest_distance_across_A": "The shortest distance between an atom of the substrate and one of the film.", "contact_potential_eV": "The film's work function less the substrate's, on the bare faces that join."}, "search": ["the learned potential PET-MAD, with D3's dispersion, relaxed 80 placings of 9 pairs of endings, and has a work of separation of 4.53 J/m² for this one", "Mo₂B ends, before relaxing and in one cell of its face, in Mo₄, B₂ at 1.2 Å, Mo₄ at 2.4 Å", "CuAl ends, before relaxing and in one cell of its face, in CuAl₂, Cu₂ at 1.3 Å, Al₂ at 2.7 Å"], "other_endings": ["in the same DFT with CuAl ending in Cu₂, Al₂ at 1.4 Å, Al at 1.7 Å, Cu₂ at 3.0 Å, which ranks 0.22 J/m² behind: contact potential −0.48 eV and work of separation 4.04 J/m², with a bare work function of 4.47 eV for CuAl and Cu–Mo nearest across (its joined cell's furthest atom, of Al, moved 1.21 Å; less sure, for a rearranged joined cell)", "in the same DFT with CuAl ending in Cu₂, CuAl₂ at 1.3 Å, Cu₂ at 2.7 Å, which ranks 0.41 J/m² behind: contact potential −0.14 eV and work of separation 3.96 J/m², with a bare work function of 4.81 eV for CuAl and Cu–Mo nearest across (its joined cell's furthest atom, of Al, moved 0.42 Å)"], "bonding": "shortest distance across 2.50 Å (Al–Mo, the film's atom first); contacts within 1.17 times their covalent radii and 0.7 Å of both atoms' shortest: Al–Mo 32.7 per nm² at 2.50–3.14 Å, Cu–Mo 17.4 per nm² at 2.64–3.27 Å", "structure": {"cell_A": [[5.533, 5.533, 0.0], [-11.067, 5.533, 0.0], [0.0, 0.0, 40.96]], "symbols": "B B Mo Mo Mo Mo B B Mo Mo Mo Mo B B Mo Mo Mo Mo B B Mo Mo Mo Mo B B Mo Mo Mo Mo B B Mo Mo Mo Mo B B Mo Mo Mo Mo B B Mo Mo Mo Mo B B Mo Mo Mo Mo B B Mo Mo Mo Mo B B Mo Mo Mo Mo B B Mo Mo Mo Mo B B Mo Mo Mo Mo B B Mo Mo Mo Mo B B Mo Mo Mo Mo Cu Cu Al Al Al Cu Cu Al Cu Al Cu Cu Al Al Al Cu Cu Al Cu Al Cu Cu Al Al Al Cu Cu Al Cu Al Cu Cu Al Al Al Cu Cu Al Cu Al Cu Cu Al Al Al Cu Cu Al Cu Al Cu Cu Al Al Al Cu Cu Al Cu Al Cu Cu Al Al Al Cu Cu Al Cu Al Cu Cu Al Al Al Cu Cu Al Cu Al Cu Cu Al Al Al Cu Cu Al Cu Al Cu Cu Al Al Al Cu Cu Al Cu Al Cu Cu Al Al Al Cu Cu Al Cu Al Cu Cu Al Al Al Cu Cu Al Cu Al", "substrate_atoms": 90, "positions_from_the_learned_potential_A": [[-2.77, 8.3, 6.55], [-5.53, 5.53, 6.55], [-3.71, 6.48, 7.23], [-7.36, 4.59, 7.23], [-0.95, 7.36, 7.23], [-4.59, 9.24, 7.23], [-5.53, 5.53, 8.4], [-2.76, 8.3, 8.4], [-6.48, 3.72, 9.57], [-4.59, 7.35, 9.57], [-3.71, 10.12, 9.57], [-1.82, 6.48, 9.57], [-2.77, 8.3, 10.76], [-5.53, 5.53, 10.77], [-3.7, 6.47, 11.95], [-7.37, 4.6, 11.96], [-0.94, 7.37, 11.95], [-4.59, 9.23, 11.96], [-5.54, 5.54, 13.16], [-2.77, 8.3, 13.2], [-6.45, 3.7, 14.32], [-4.62, 7.38, 14.32], [-3.7, 10.15, 14.34], [-1.84, 6.44, 14.29], [-2.77, 8.3, 15.38], [-5.54, 5.53, 15.43], [-3.8, 6.58, 16.64], [-7.24, 4.45, 16.7], [-1.03, 7.28, 16.6], [-4.45, 9.35, 16.69], [-8.3, 8.3, 6.55], [-5.53, 11.07, 6.55], [-9.24, 6.48, 7.23], [3.71, 4.59, 7.23], [-6.48, 7.36, 7.23], [0.94, 3.71, 7.23], [-5.53, 11.07, 8.4], [-8.3, 8.3, 8.4], [-6.48, 9.25, 9.57], [0.95, 1.82, 9.57], [1.82, 4.59, 9.57], [-7.35, 6.48, 9.57], [-8.3, 8.3, 10.76], [-11.07, 5.53, 10.77], [-9.23, 6.47, 11.95], [3.7, 4.6, 11.96], [-6.47, 7.36, 11.96], [0.94, 3.7, 11.96], [-11.07, 5.53, 13.14], [2.77, 2.77, 13.16], [-6.45, 9.22, 14.31], [0.92, 1.84, 14.31], [1.84, 4.6, 14.34], [-7.38, 6.46, 14.33], [2.76, 2.77, 15.45], [-0.0, 0.0, 15.47], [-9.37, 6.6, 16.62], [3.84, 4.45, 16.62], [-6.59, 7.23, 16.69], [1.06, 3.84, 16.71], [-2.77, 2.76, 6.55], [-0.0, 5.53, 6.55], [1.82, 6.48, 7.23], [-1.82, 4.59, 7.23], [-0.95, 1.82, 7.23], [-4.59, 3.71, 7.23], [0.0, 5.53, 8.4], [-2.76, 2.77, 8.4], [-0.95, 3.72, 9.57], [0.95, 7.35, 9.57], [-3.71, 4.59, 9.57], [-1.82, 0.95, 9.57], [-2.77, 2.77, 10.76], [0.0, 5.53, 10.77], [1.84, 6.47, 11.96], [-1.83, 4.6, 11.95], [-0.94, 1.83, 11.96], [-4.6, 3.69, 11.95], [0.01, 5.53, 13.15], [-2.76, 2.76, 13.2], [-0.91, 3.69, 14.32], [0.92, 7.37, 14.32], [-3.69, 4.62, 14.3], [-1.83, 0.92, 14.34], [-2.77, 2.76, 15.38], [-0.0, 5.53, 15.44], [1.72, 6.59, 16.7], [-1.73, 4.48, 16.64], [-1.08, 1.73, 16.7], [-4.48, 3.8, 16.61], [-7.21, 4.44, 34.41], [-4.21, 9.74, 34.35], [-5.67, 2.9, 33.19], [-2.84, 8.37, 33.06], [-8.48, 5.7, 32.74], [-1.62, 7.16, 31.43], [-6.91, 4.14, 31.41], [-5.28, 10.81, 30.15], [-8.42, 5.65, 30.11], [-3.26, 8.79, 30.1], [-1.64, 7.17, 28.82], [-6.93, 4.17, 28.74], [-8.39, 5.61, 27.5], [-5.63, 2.86, 27.26], [-2.86, 8.41, 27.03], [-4.32, 9.85, 25.78], [-9.61, 6.85, 25.7], [-8.01, 5.24, 24.41], [-2.83, 8.37, 24.39], [-5.96, 3.2, 24.37], [-4.36, 9.89, 23.08], [-9.63, 6.87, 23.04], [-2.78, 8.31, 21.8], [-8.33, 5.56, 21.57], [-5.58, 2.81, 21.33], [-7.01, 4.25, 20.1], [-4.04, 9.54, 20.09], [-2.61, 8.13, 18.6], [-2.78, 5.5, 18.79], [-8.48, 5.72, 18.76], [-1.68, 1.68, 34.41], [1.32, 6.98, 34.35], [-0.14, 0.13, 33.19], [2.7, 5.6, 33.06], [-2.94, 2.94, 32.74], [3.91, 4.39, 31.43], [-1.37, 1.37, 31.41], [0.25, 8.05, 30.15], [-2.88, 2.88, 30.11], [2.28, 6.03, 30.1], [3.89, 4.41, 28.82], [-1.4, 1.4, 28.74], [-2.86, 2.85, 27.5], [-0.09, 0.09, 27.26], [2.67, 5.64, 27.03], [1.21, 7.08, 25.78], [-4.07, 4.08, 25.7], [-2.47, 2.47, 24.41], [2.7, 5.6, 24.39], [-0.43, 0.43, 24.37], [1.19, 7.11, 23.06], [-4.1, 4.1, 23.03], [2.75, 5.55, 21.81], [-2.8, 2.83, 21.53], [-0.04, 0.03, 21.28], [-1.46, 1.5, 20.12], [1.5, 6.8, 20.08], [2.97, 5.34, 18.77], [-8.29, 8.3, 18.64], [-2.92, 2.9, 18.59], [-4.45, 7.21, 34.41], [-6.98, 6.98, 34.35], [-2.9, 5.67, 33.19], [-5.6, 5.6, 33.06], [-5.71, 8.47, 32.74], [-4.39, 4.39, 31.43], [-4.14, 6.91, 31.41], [-8.05, 8.05, 30.15], [-5.65, 8.42, 30.11], [-6.02, 6.03, 30.1], [-4.41, 4.41, 28.82], [-4.16, 6.94, 28.74], [-5.63, 8.38, 27.5], [-2.86, 5.63, 27.26], [-5.63, 5.64, 27.03], [-7.09, 7.08, 25.78], [-6.84, 9.61, 25.7], [-5.24, 8.01, 24.41], [-5.6, 5.6, 24.39], [-3.2, 5.96, 24.37], [-7.12, 7.12, 23.08], [-6.87, 9.64, 23.04], [-5.55, 5.54, 21.81], [-5.55, 8.31, 21.6], [-2.82, 5.58, 21.32], [-4.26, 7.02, 20.07], [-6.78, 6.81, 20.1], [-5.39, 5.39, 18.58], [0.01, 8.29, 18.78], [-5.9, 8.67, 18.81], [1.09, 4.44, 34.41], [-1.45, 4.21, 34.35], [2.63, 2.9, 33.19], [-0.07, 2.84, 33.06], [-0.18, 5.7, 32.74], [1.15, 1.62, 31.43], [1.39, 4.14, 31.41], [-2.51, 5.28, 30.15], [-0.12, 5.65, 30.11], [-0.49, 3.26, 30.1], [1.12, 1.64, 28.82], [1.37, 4.17, 28.74], [-0.09, 5.61, 27.5], [2.67, 2.86, 27.26], [-0.1, 2.87, 27.03], [-1.56, 4.32, 25.78], [-1.31, 6.85, 25.7], [0.29, 5.24, 24.41], [-0.07, 2.83, 24.39], [2.34, 3.2, 24.37], [-1.59, 4.36, 23.09], [-1.33, 6.87, 23.03], [-0.03, 2.79, 21.82], [-0.06, 5.57, 21.53], [2.73, 2.8, 21.29], [1.26, 4.23, 20.11], [-1.24, 4.01, 20.01], [0.4, 2.36, 18.83], [-5.53, 11.06, 18.64], [-0.15, 5.69, 18.58]], "relaxed_positions_A": [[-2.77, 8.3, 6.55], [-5.53, 5.53, 6.55], [-3.71, 6.48, 7.23], [-7.36, 4.59, 7.23], [-0.95, 7.36, 7.23], [-4.59, 9.24, 7.23], [-5.53, 5.53, 8.4], [-2.76, 8.3, 8.4], [-6.48, 3.72, 9.57], [-4.59, 7.35, 9.57], [-3.71, 10.12, 9.57], [-1.82, 6.48, 9.57], [-2.77, 8.3, 10.76], [-5.53, 5.53, 10.77], [-3.68, 6.47, 11.93], [-7.38, 4.59, 11.94], [-0.94, 7.38, 11.95], [-4.59, 9.23, 11.95], [-5.54, 5.54, 13.08], [-2.77, 8.3, 13.2], [-6.45, 3.71, 14.33], [-4.63, 7.36, 14.33], [-3.7, 10.15, 14.33], [-1.83, 6.43, 14.3], [-2.77, 8.3, 15.37], [-5.53, 5.54, 15.48], [-3.81, 6.61, 16.66], [-7.22, 4.44, 16.7], [-1.09, 7.25, 16.61], [-4.43, 9.39, 16.7], [-8.3, 8.3, 6.55], [-5.53, 11.07, 6.55], [-9.24, 6.48, 7.23], [3.71, 4.59, 7.23], [-6.48, 7.36, 7.23], [0.94, 3.71, 7.23], [-5.53, 11.07, 8.4], [-8.3, 8.3, 8.4], [-6.48, 9.25, 9.57], [0.95, 1.82, 9.57], [1.82, 4.59, 9.57], [-7.35, 6.48, 9.57], [-8.3, 8.3, 10.76], [-11.07, 5.53, 10.77], [-9.22, 6.47, 11.94], [3.69, 4.6, 11.94], [-6.48, 7.38, 11.95], [0.95, 3.69, 11.95], [-11.07, 5.53, 13.11], [2.77, 2.77, 13.19], [-6.44, 9.22, 14.31], [0.9, 1.85, 14.31], [1.83, 4.62, 14.34], [-7.36, 6.44, 14.33], [2.77, 2.77, 15.4], [-0.0, 0.0, 15.45], [-9.41, 6.64, 16.62], [3.87, 4.43, 16.62], [-6.65, 7.2, 16.7], [1.11, 3.85, 16.71], [-2.77, 2.76, 6.55], [-0.0, 5.53, 6.55], [1.82, 6.48, 7.23], [-1.82, 4.59, 7.23], [-0.95, 1.82, 7.23], [-4.59, 3.71, 7.23], [0.0, 5.53, 8.4], [-2.76, 2.77, 8.4], [-0.95, 3.72, 9.57], [0.95, 7.35, 9.57], [-3.71, 4.59, 9.57], [-1.82, 0.95, 9.57], [-2.77, 2.77, 10.76], [0.0, 5.53, 10.77], [1.84, 6.48, 11.94], [-1.85, 4.59, 11.93], [-0.94, 1.84, 11.95], [-4.59, 3.69, 11.95], [0.01, 5.53, 13.08], [-2.76, 2.77, 13.21], [-0.91, 3.71, 14.33], [0.91, 7.36, 14.34], [-3.7, 4.63, 14.3], [-1.83, 0.92, 14.34], [-2.76, 2.77, 15.38], [-0.0, 5.52, 15.5], [1.7, 6.62, 16.7], [-1.72, 4.46, 16.66], [-1.1, 1.68, 16.71], [-4.46, 3.82, 16.61], [-7.2, 4.44, 34.5], [-4.2, 9.74, 34.44], [-5.66, 2.89, 33.28], [-2.83, 8.36, 33.15], [-8.47, 5.7, 32.84], [-1.61, 7.15, 31.52], [-6.9, 4.13, 31.5], [-5.27, 10.81, 30.24], [-8.41, 5.64, 30.2], [-3.25, 8.78, 30.19], [-1.63, 7.16, 28.92], [-6.92, 4.16, 28.84], [-8.38, 5.6, 27.59], [-5.62, 2.85, 27.35], [-2.85, 8.4, 27.12], [-4.31, 9.84, 25.87], [-9.6, 6.84, 25.79], [-8.0, 5.23, 24.5], [-2.82, 8.36, 24.48], [-5.95, 3.19, 24.46], [-4.34, 9.88, 23.16], [-9.64, 6.87, 23.1], [-2.77, 8.31, 21.83], [-8.34, 5.57, 21.62], [-5.58, 2.81, 21.38], [-7.01, 4.25, 20.15], [-4.06, 9.57, 20.12], [-2.62, 8.15, 18.63], [-2.77, 5.53, 18.83], [-8.46, 5.69, 18.73], [-1.67, 1.67, 34.5], [1.33, 6.97, 34.44], [-0.13, 0.12, 33.28], [2.71, 5.59, 33.15], [-2.93, 2.93, 32.84], [3.92, 4.38, 31.52], [-1.36, 1.37, 31.5], [0.26, 8.04, 30.24], [-2.87, 2.88, 30.2], [2.29, 6.02, 30.19], [3.9, 4.4, 28.92], [-1.38, 1.4, 28.84], [-2.85, 2.84, 27.59], [-0.08, 0.09, 27.35], [2.68, 5.63, 27.12], [1.22, 7.08, 25.87], [-4.06, 4.07, 25.79], [-2.46, 2.46, 24.5], [2.71, 5.59, 24.48], [-0.42, 0.42, 24.46], [1.2, 7.11, 23.15], [-4.1, 4.1, 23.1], [2.75, 5.55, 21.84], [-2.81, 2.82, 21.58], [-0.05, 0.03, 21.36], [-1.46, 1.48, 20.15], [1.48, 6.81, 20.1], [2.94, 5.35, 18.76], [-8.29, 8.3, 18.67], [-2.9, 2.91, 18.6], [-4.44, 7.2, 34.5], [-6.97, 6.97, 34.44], [-2.89, 5.66, 33.28], [-5.59, 5.59, 33.15], [-5.7, 8.46, 32.84], [-4.38, 4.38, 31.52], [-4.13, 6.9, 31.5], [-8.04, 8.04, 30.24], [-5.64, 8.41, 30.2], [-6.01, 6.02, 30.19], [-4.4, 4.4, 28.92], [-4.15, 6.93, 28.84], [-5.62, 8.37, 27.59], [-2.85, 5.62, 27.35], [-5.62, 5.63, 27.12], [-7.08, 7.08, 25.87], [-6.83, 9.61, 25.79], [-5.23, 8.0, 24.5], [-5.59, 5.59, 24.48], [-3.18, 5.95, 24.46], [-7.11, 7.11, 23.16], [-6.87, 9.64, 23.1], [-5.54, 5.54, 21.83], [-5.55, 8.32, 21.65], [-2.81, 5.58, 21.39], [-4.26, 7.02, 20.13], [-6.8, 6.82, 20.12], [-5.39, 5.4, 18.6], [-0.0, 8.3, 18.78], [-5.84, 8.61, 18.77], [1.1, 4.44, 34.5], [-1.43, 4.2, 34.44], [2.64, 2.89, 33.28], [-0.06, 2.83, 33.15], [-0.17, 5.7, 32.84], [1.16, 1.61, 31.52], [1.4, 4.13, 31.5], [-2.5, 5.27, 30.24], [-0.11, 5.64, 30.2], [-0.48, 3.25, 30.19], [1.13, 1.63, 28.92], [1.38, 4.16, 28.84], [-0.08, 5.6, 27.59], [2.68, 2.85, 27.35], [-0.09, 2.87, 27.12], [-1.55, 4.31, 25.87], [-1.3, 6.84, 25.79], [0.31, 5.23, 24.5], [-0.06, 2.82, 24.48], [2.35, 3.19, 24.46], [-1.57, 4.34, 23.16], [-1.34, 6.87, 23.1], [-0.02, 2.79, 21.86], [-0.05, 5.57, 21.58], [2.74, 2.81, 21.37], [1.28, 4.23, 20.16], [-1.25, 4.02, 20.06], [0.33, 2.43, 18.8], [-5.53, 11.06, 18.66], [-0.13, 5.66, 18.57]], "largest_force_eV_per_A": 0.03}, "run_times": ["structure search with the learned potential PET-MAD and D3 (210 atoms): 833 s on 16 vCPUs (AMD EPYC).", "r²SCAN+rVV10 relaxation of a slab in our DFT code, 7 runs (90 to 210 atoms): 95 to 612 s each on 16 vCPUs (AMD EPYC).", "r²SCAN+rVV10 single point of a slab in our DFT code, 3 runs (210 atoms): 425 to 604 s each on 60 vCPUs (AMD EPYC, Intel Xeon).", "r²SCAN+rVV10 single point of a slab in our DFT code, 4 runs (90 to 120 atoms): 90 to 251 s each on 16 vCPUs (AMD EPYC)."]}